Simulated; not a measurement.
{"reaction": "BiCl3 + H2O → BiCl2(OH) + HCl", "what": "Exchange of Cl in bismuth trichloride with H2O, in the gas", "ligands": {"OH": "hydroxo"}, "about": "Each species is calculated as one uncharged molecule in vacuum, in its lowest form found, whatever its form in a real solid, liquid or vapour. Molecules are chosen to fill series, and some have never been made.", "series": ["Exchange of Cl in MCl3 with H2O, in the gas", "Exchange of X in BiX3 with H2O, in the gas", "Exchange of Cl in BiCl3 with a co-reactant, in the gas"], "method": {"program": "Our DFT code, in Gaussian basis sets, with all electrons and scalar relativity (X2C).", "structures": "Shapes, conformers and spins were searched with the learned potential OrbMol-v2. The lowest few of each spin were then relaxed in PBE0-D3(BJ), which also gave the harmonic vibrations. That used x2c-TZVPPall on C and H, and the energies' basis on other atoms.", "energies": "Single points on those structures, each with a search for lower electronic states, in x2c-TZVPPall (quadruple zeta from K on) with added diffuse functions, and with no counterpoise correction. Open shells are unrestricted, and so is a singlet where that lowers it. Each species has the spin that is lowest in ωB97M-V, which is the main method. ωB97M(2) is a double hybrid.", "CCSD(T)": "On restricted Hartree–Fock orbitals, in x2c-TZVPPall, plus MP2's change on going to x2c-QZVPPall with added diffuse functions. Hf to Hg instead have cc-pwCVTZ-PP and cc-pwCVQZ-PP, with core potentials. The valence is correlated, with any shells just under it, and the rest is frozen. It isn't extrapolated to a complete basis.", "ωB97M-V in PySCF": "A repeat in a second code, PySCF, on the same structures, in def2-TZVPPD, which has core potentials beyond Kr and otherwise no relativity.", "thermal_terms": "An ideal gas at 1 bar, of rigid rotors with PBE0-D3(BJ)'s unscaled harmonic vibrations. The entropy of modes under about 100 cm⁻¹ is damped by Grimme's formula. Only one conformer counts, so entropies and free energies of floppy molecules are rough. All the methods share these terms, and the spin–orbit shift.", "charges_and_bond_orders": "Intrinsic charges and spin populations come from our DFT code's own form of intrinsic atomic orbitals, and bond orders are Wiberg–Mayer indices in similar orbitals.", "spin_orbit_coupling": "Its shift is that of self-consistent two-component PBE0, in a triple-zeta basis with spin–orbit core potentials on heavy atoms. A light degenerate radical has its first-order lowering instead, and a free F, Cl or Br atom has its hydride's shift plus that lowering (an atom's from our DFT code's built-in PBE atom)."}, "check_against_measurements": "This reaction counts as unchecked, as the check had too few cases like it. On 30 measured exchange enthalpies (nearly all the mean, per ligand, of replacing all of a centre's halides, methyls or hydrides with HF or water), ωB97M-V is off by a mean of 5 kJ/mol (11%), and passes the marks that were set beforehand.", "check_of_the_search": "Of 139 random reactions that were searched again, with 2.5 times the effort and other random starts, 0 of 263 species and 2 of 32 saddles came out over 4 kJ/mol lower. The largest fall in a barrier was 41 kJ/mol (13%). The reaction enthalpies moved by a mean of 0.1 kJ/mol (0.04%). That leaves out 1 whose repeat hadn't ended.", "products_less_reactants": {"enthalpy_at_298_K_kJ_per_mol": {"ωB97M-V": 55.0, "PBE0-D3(BJ)": 61.4, "r²SCAN-D4": 55.2, "ωB97M(2)": 51.5, "CCSD(T)": 54.7, "ωB97M-V in PySCF": 55.0}, "agreement": "The 6 values agree on its sign. They span 10 kJ/mol, or 18% of ωB97M-V's.", "its_parts_kJ_per_mol": {"ωB97M-V electronic energy": 61.5, "spin–orbit shift": 1.5, "PBE0-D3(BJ) zero-point energy": -7.6, "heating to 298 K": -0.4}, "PBE0-D3(BJ)_entropy_at_298_K_J_per_mol_K": 7, "ωB97M-V_Gibbs_energy_at_1_bar_kJ_per_mol": {"298 K": 53, "500 K": 51, "700 K": 48}, "D3(BJ)_dispersion's_part_of_PBE0's_value_kJ_per_mol": 1.5}, "barrier": {"path": "One step, in the reactant's spin, in which one molecule of the co-reactant binds to the centre, and passes a hydrogen to the leaving ligand's donor atom. No other mechanism was searched, and one may be faster. Any complex of the two reactants isn't calculated here. Where a Lewis acid meets a base such as NH3 or H2O, the barrier from their complex can be higher by 100 kJ/mol or more.", "search": "It's the lowest found in 16 tries with the learned potential OrbMol-v2, refined in PBE0-D3(BJ). It was followed downhill to both sides in PBE0-D3(BJ) too.", "check_against_measurements": "This kind of step is unchecked, as the check had no such case. A check on 9 measured activation energies (of β-hydride elimination from alkyls of B, Al and Ga, and of the decay of SiH4, Si2H6 and GeH4) missed its marks, as only 5 gave a saddle in PBE0. With ωB97M-V added for such saddles, 9 of the same cases give one, and ωB97M-V is off by a mean of 10 kJ/mol (6.3%), and most on Si2H6, whose saddle lies under its products. Its changes between like molecules are 83% off, and too few are clear for a verdict.", "notes": ["In enthalpy the saddle lies below the separate products, so parting those takes more than this barrier."], "from_the_separate_reactants_to_the_saddle_without_tunnelling": {"enthalpy_at_298_K_kJ_per_mol": {"ωB97M-V": 36.3, "PBE0-D3(BJ)": 32.0, "r²SCAN-D4": 22.8, "ωB97M(2)": 35.7, "CCSD(T)": 38.8, "ωB97M-V in PySCF": 36.6}, "agreement": "The 6 values agree on its sign. They span 16 kJ/mol, or 44% of ωB97M-V's.", "its_parts_kJ_per_mol": {"ωB97M-V electronic energy": 43.3, "spin–orbit shift": 3.0, "PBE0-D3(BJ) zero-point energy": -5.0, "heating to 298 K": -5.0}, "PBE0-D3(BJ)_entropy_at_298_K_J_per_mol_K": -138, "ωB97M-V_Gibbs_energy_at_1_bar_kJ_per_mol": {"298 K": 78, "500 K": 107, "700 K": 136}, "D3(BJ)_dispersion's_part_of_PBE0's_value_kJ_per_mol": -6.5}, "saddle_in_PBE0-D3(BJ)": {"imaginary_wavenumber_cm⁻¹": 300, "breaking": [{"bond": "O–H", "length_Å": 1.367, "order": 0.29}, {"bond": "Bi–Cl", "length_Å": 3.118, "order": 0.14}], "forming": [{"bond": "Cl–H", "length_Å": 1.431, "order": 0.62}, {"bond": "Bi–O", "length_Å": 2.125, "order": 0.61}], "moving_hydrogen's_intrinsic_charge_e": 0.27, "centre's_intrinsic_charge_e": 1.3, "atoms_Å": "Bi 0.000 0.000 0.000; Cl -2.889 0.900 0.749; Cl 0.919 2.230 0.201; Cl 2.065 -1.187 0.538; O -0.675 -0.075 2.013; H -1.877 0.476 1.668; H -0.117 0.418 2.624"}}, "rates": {"method": "Transition-state theory for this one path, with no tunnelling or recrossing, for a free precursor molecule in 100 Pa of the co-reactant. It's capped where the step or its reverse would outrun the collisions of hard spheres 5 Å across. Where the two bind by over about 90 kJ/mol, most of the precursor can be held as their complex, and reacts more slowly than this. It's the forward rate alone, in the high-pressure limit, so a small molecule at a reactor's pressure can be far slower, and a surface far faster. The rates aren't checked against measurements, and an error of 10 kJ/mol changes one 8-fold at 300 °C. The methods share their entropies, whose error can be tenfold too, and isn't in the spread.", "200 °C": {"log10_of_the_rate_per_s": {"ωB97M-V": -1.4, "PBE0-D3(BJ)": -0.9, "r²SCAN-D4": 0.1, "ωB97M(2)": -1.3, "CCSD(T)": -1.6}, "spread_across_methods_in_powers_of_ten": 1.8, "in_ωB97M-V": {"set_by": "the saddle", "ΔH_kJ_per_mol": 36, "log10_of_the_prefactor_of_exp(−ΔH/RT)_per_s": 2.7}}, "300 °C": {"log10_of_the_rate_per_s": {"ωB97M-V": -0.6, "PBE0-D3(BJ)": -0.2, "r²SCAN-D4": 0.6, "ωB97M(2)": -0.6, "CCSD(T)": -0.8}, "spread_across_methods_in_powers_of_ten": 1.5, "in_ωB97M-V": {"set_by": "the saddle", "ΔH_kJ_per_mol": 37, "log10_of_the_prefactor_of_exp(−ΔH/RT)_per_s": 2.7}}, "400 °C": {"log10_of_the_rate_per_s": {"ωB97M-V": -0.1, "PBE0-D3(BJ)": 0.2, "r²SCAN-D4": 1.0, "ωB97M(2)": 0.0, "CCSD(T)": -0.3}, "spread_across_methods_in_powers_of_ten": 1.2, "in_ωB97M-V": {"set_by": "the saddle", "ΔH_kJ_per_mol": 38, "log10_of_the_prefactor_of_exp(−ΔH/RT)_per_s": 2.9}}}, "species": [{"species": "BiCl3", "name": "bismuth trichloride", "formula": "BiCl3", "spin": "singlet", "starts_relaxed": {"by the learned potential": 16, "by DFT, until clearly higher": 3}, "in_PBE0-D3(BJ)": {"bonds_to_the_centre": [{"ligand": "Cl", "count": 3, "distances_Å": {"Bi–Cl": 2.422}, "bond_order": 0.85, "relaxed_force_constant_N_per_m": 201, "ligand's_intrinsic_charge_e": -0.38}], "angles_degrees": {"Cl–Bi–Cl": [98]}, "centre's_charge_e": {"intrinsic": 1.15, "Bader": 1.56}, "dipole_moment_D": 3.77, "highest_filled_level_eV": -8.81, "orbital_gap_eV": 6.51, "zero_point_energy_kJ_per_mol": 8.0, "entropy_at_298_K_J_per_mol_K": 348, "strongest_harmonic_infrared_bands_[cm⁻¹,km/mol]": [[103, 2], [119, 4], [329, 142], [354, 18]], "atoms_Å": "Bi 0.000 0.000 0.000; Cl -1.336 1.530 1.320; Cl 0.137 1.334 -2.018; Cl 2.165 0.573 0.924"}}, {"species": "H2O", "name": "water", "formula": "H2O", "smiles": "O", "spin": "singlet"}, {"species": "BiCl2(OH)", "name": "dichloro(hydroxo)bismuth", "formula": "HBiCl2O", "spin": "singlet", "starts_relaxed": {"by the learned potential": 24, "by DFT, until clearly higher": 3}, "in_PBE0-D3(BJ)": {"bonds_to_the_centre": [{"ligand": "Cl", "count": 2, "distances_Å": {"Bi–Cl": 2.435}, "bond_order": 0.82, "relaxed_force_constant_N_per_m": 194, "ligand's_intrinsic_charge_e": -0.41}, {"ligand": "OH", "count": 1, "distances_Å": {"Bi–O": 2.033}, "bond_order": 0.81, "relaxed_force_constant_N_per_m": 302, "ligand's_intrinsic_charge_e": -0.46}], "angles_degrees": {"Cl–Bi–Cl": [96], "Cl–Bi–O": [97, 98]}, "centre's_charge_e": {"intrinsic": 1.28, "Bader": 1.67}, "dipole_moment_D": 2.7, "highest_filled_level_eV": -8.78, "orbital_gap_eV": 6.84, "zero_point_energy_kJ_per_mol": 39.2, "entropy_at_298_K_J_per_mol_K": 357, "strongest_harmonic_infrared_bands_[cm⁻¹,km/mol]": [[216, 96], [322, 75], [586, 91], [843, 54], [3869, 84]], "atoms_Å": "Bi 0.000 0.000 0.000; Cl 0.132 1.557 1.867; Cl 2.389 -0.052 -0.469; O -0.521 1.345 -1.433; H 0.042 2.125 -1.443"}}, {"species": "HCl", "name": "hydrogen chloride", "formula": "HCl", "smiles": "Cl", "spin": "singlet"}], "run_times": ["search over shapes, conformers and spins, with the learned potential OrbMol-v2, 4 runs (2 to 5 atoms): 9 to 19 s each on 4 vCPUs (AMD EPYC).", "PBE0-D3(BJ) relaxations and vibrations, in our DFT code, 4 runs (2 to 5 atoms): 4 to 309 s each on 4 vCPUs (AMD EPYC).", "single points in four functionals, with PBE0's charges and bond orders, in our DFT code, 5 runs (2 to 7 atoms): 8 to 81 s each on 4 vCPUs (AMD EPYC).", "PBE0 single points without and with spin–orbit coupling, in our DFT code, 5 runs (2 to 7 atoms): 3 to 16 s each on 4 vCPUs (AMD EPYC).", "CCSD(T) in a triple-zeta basis, and MP2 in a quadruple-zeta one, in our DFT code, 2 runs (4 to 5 atoms): 22 to 24 s each on 8 vCPUs (AMD EPYC).", "CCSD(T) in a triple-zeta basis, and MP2 in a quadruple-zeta one, in our DFT code, 2 runs (2 to 3 atoms): 3 s each on 4 vCPUs (AMD EPYC).", "search for the saddle point, with the learned potential OrbMol-v2 (7 atoms): 101 s on 4 vCPUs (AMD EPYC).", "PBE0-D3(BJ) saddle search and vibrations, in our DFT code (7 atoms): 482 s on 4 vCPUs (AMD EPYC).", "CCSD(T) in a triple-zeta basis, and MP2 in a quadruple-zeta one, in our DFT code (7 atoms): 46 s on 16 vCPUs (AMD EPYC)."]}